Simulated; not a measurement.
{"formula": "AlZr4N3", "space_group": "P6_3/mmc", "property": "surface energy and work function", "of": {"face": "(0 0 0 1)", "terminations": ["Zr, with N at 1.30 Å, Zr at 2.57 Å and N at 3.94 Å beneath it as cut", "Al, with Zr at 2.33 Å beneath it as cut"]}, "method": {"name": "r²SCAN on a slab", "program": "dft", "known_error": "In our r²SCAN tests, work functions were 0.2 eV too low on average and up to 0.7 (37 faces of 16 crystals), and five elements' mean surface energies within 21% of measurement; compounds' are untested."}, "notes": ["The surface stress is rough: in our test on one face of a metal, it went from 0.8 to 1.9 N/m with the mesh and the thickness.", "The cut breaks 33.0 Al–Zr (2.98 Å) bonds per nm², for the two new faces together.", "The slab's two sides differ, so its energy and stress are their means, and any pair of numbers is in the order of the terminations.", "The slab is bare and stoichiometric. A learned potential (PET-OMat) chose its cut and starting positions, from which r²SCAN relaxed it, with its middle held. A reconstruction may have been missed, and no other thickness was tried."], "values": {"mean_surface_energy_J_per_m2": 2.23, "work_function_eV": [4.48, 4.02], "mean_tensile_surface_stress_averaged_over_directions_N_per_m": 1.8, "outer_atoms_move_out_from_slab_middle_A": [{"Zr": -0.03}, {"Al": -0.03}]}, "structure": {"cell": {"a": 3.238, "c": 25.047}, "sites": [["Al", "2c", "1/3", "2/3", 0.25], ["Zr", "4e", 0, 0, 0.1572], ["Zr", "4f", "1/3", "2/3", 0.0547], ["N", "2a", 0, 0, 0], ["N", "4f", "1/3", "2/3", 0.6053]], "relaxed_in": "r²SCAN", "starting_structure": "a calculated one from the Open Quantum Materials Database", "slab": {"atoms": 16, "thickness_A": 25.0, "surface_cell": {"a": 3.24, "b": 3.24, "gamma": 120.0}}}, "ground_state": {"method": "r²SCAN", "program": "dft", "energy_above_hull_meV_per_atom": 22, "magnetic_order": "none"}, "run_times": {"this_property": ["The learned potential PET-OMat, first guess at the structure, which DFT may not use (16 atoms): 9 s on 4 vCPUs (AMD EPYC).", "The learned potential PET-OMat, screening and relaxations of candidate slabs, 4 runs: from 30 s (at most 112 atoms, 1 face) to 3.2 min (at most 200 atoms, 4 faces) on 16 vCPUs, summing to 6.6 min.", "r²SCAN relaxation in a fixed cell (64 atoms, 24 k-points, cell with vacuum, 7 steps): 6 s on one H100 GPU.", "r²SCAN single point, 3 runs: from 96 s (16 atoms, 1,224 k-points) to 3.6 min (64 atoms, 51 k-points, cell with vacuum) on 4 vCPUs (Intel Xeon 6975P-C), summing to 8.4 min.", "r²SCAN relaxation in a fixed cell, 2 runs (cell with vacuum): 14 s (16 atoms, 144 k-points, 4 steps) and 3.2 min (64 atoms, 24 k-points, 6 steps) on 16 vCPUs (AMD EPYC).", "r²SCAN single point, 3 runs: from 8 s (16 atoms, 867 k-points) to 3.2 min (64 atoms, 51 k-points, cell with vacuum) on 16 vCPUs (AMD EPYC), summing to 3.5 min.", "Together these used 4.2 vCPU-hours and 6 s of an H100.", "These runs were for 3 cuts of its faces together."]}}